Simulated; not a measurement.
{"formula": "BaScTe2F", "space_group": "P4/mmm", "property": "spin–orbit splittings at the band edges", "method": {"name": "r²SCAN with spin–orbit coupling", "program": "dft", "known_error": "In our tests on 11 semiconductors with no atom heavier than tellurium, r²SCAN's split-off energies were typically 5% under the measured ones (in Carrier and Wei, arXiv:cond-mat/0403409), while its gaps are usually too narrow, and its spin splittings have had only one test against measurement (Sakano et al., arXiv:1205.3005)."}, "notes": ["The bands, and so the gap, were made self-consistent with spin–orbit coupling, with no atom moved.", "The crystal has an inversion, which with time reversal keeps every level twofold, so no band's spins are split."], "caution": "The crystal's structure or ground state is in some doubt; see the notes after the results.", "structure": {"cell": {"a": 5.786, "c": 4.179}, "sites": [["Ba", "1a", 0, 0, 0], ["Sc", "1d", 0.5, 0.5, 0.5], ["Te", "2e", 0, 0.5, 0.5], ["F", "1c", 0.5, 0.5, 0]], "relaxed_in": "r²SCAN+rVV10", "starting_structure": "a calculated one from the Alexandria database"}, "values": {"r²SCAN_gap_without_the_coupling_eV": 0.48, "r²SCAN_gap_with_the_coupling_eV": 0.46, "valence_top_at": "Γ", "conduction_bottom_at": "Γ", "valence_spin_splitting_meV": 0, "valence_spin_splitting_coefficient_α_eV_Å": 0, "conduction_spin_splitting_meV": 0, "conduction_spin_splitting_coefficient_α_eV_Å": 0}, "ground_state": {"method": "r²SCAN+rVV10", "program": "dft", "energy_above_hull_meV_per_atom": 55, "magnetic_order": "none"}, "notes_on_the_results": {"notes": ["Without the coupling, neither edge is a threefold level that lies clear of the other bands, so no split-off energy is given.", "The remaining notes are on the crystal's structure and ground state.", "In r²SCAN+rVV10, a gap as narrow as this crystal's is often half the real one, or less."]}, "run_times": {"this_property": ["r²SCAN single point, 2 runs (5 atoms): 4 s (72 k-points) and 7 s (300 k-points) on 4 vCPUs (AMD EPYC).", "r²SCAN single point with band energies, 2 runs (5 atoms, 160 k-points): 6 s (bands at 3 k-points) and 13 s (bands at 108 k-points) on 4 vCPUs (AMD EPYC).", "r²SCAN+SOC single point with band energies (5 atoms, 175 k-points, with a search for the band edges over many further k-points): 6 s on 16 vCPUs (AMD EPYC).", "Together these used 3.6 vCPU-minutes."]}}